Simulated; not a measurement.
{"formula": "Zr3Cu4Ge6", "space_group": "I4/mmm", "property": "optical response and colour of a metal", "method": {"name": "r²SCAN", "program": "dft", "known_error": "In our tests on 21 metals, its reflectance near 633 nm missed the measured one by 4 percentage points in the median, but by 19 to 28 in copper, TiN and AuAl₂, and in an earlier test by 38 in VN."}, "notes": ["The spectrum is that of independent particles, without local fields or spin–orbit coupling. The free electrons' damping isn't calculated, but taken as 0.1 eV. The transitions between bands are smeared by 0.1 eV, and their lifetimes, which would smooth peaks and dips, are left out.", "A reflectance is a flat surface's at normal incidence, and the colour is that of its mirror reflection in daylight. They and ε are means over polarisations. The film is free-standing and has that mean ε, and the sunlight is AM1.5G. The sphere is far smaller than the wavelength, and a value for a range is a mean over photon energy.", "r²SCAN puts the filled d bands of Cu too high, so any transitions from them begin too low, in a true metal by some tenths of an eV.", "The lowest plasmon is taken as the first energy at which ε₁ rises through zero with an ε₂ under 2, or under 5 if that zero is sharp. The strongest peak of energy loss can lie far higher. Over 8 eV ε₁ often grazes zero, so the plasmon can be many eV wide, and another zero could have counted. Its energy hasn't been tested against measurement."], "structure": {"cell": {"a": 3.793, "c": 28.989}, "sites": [["Zr", "2a", 0, 0, 0], ["Zr", "4e", 0, 0, 0.3254], ["Cu", "8g", 0, 0.5, 0.091], ["Ge", "4d", 0, 0.5, 0.25], ["Ge", "4e", 0, 0, 0.1461], ["Ge", "4e", 0, 0, 0.4584]], "relaxed_in": "r²SCAN", "starting_structure": "a calculated one, made by putting other elements into a structure from the Materials Project or the Crystallography Open Database and relaxing it with the learned potential PET-OMat"}, "values": {"unscreened_plasma_energy_of_free_electrons_eV": 3.62, "least_unscreened_plasma_energy_over_polarisations_eV": 2.41, "polarisation_of_plasmon_and_onset": "across c", "lowest_plasmon_eV": 17.45, "interband_onset_eV": null, "reflectance_percent": {"450 nm": 49, "550 nm": 56, "633 nm": 58, "650 nm": 59}, "permittivity_at_633_nm": {"ε1": -1.7, "ε2": 24}, "interband_ε2": {"0.5 eV": 54, "0.75 eV": 41, "1 eV": 40, "1.25 eV": 35, "1.5 eV": 35, "2 eV": 23, "3 eV": 15, "5 eV": 11}, "plasmonic_quality_−ε1/ε2_at_633_nm": 0.07, "colour_CIELAB": {"L*": 79, "a*": 0, "b*": 6, "C*": 6}, "sunlight_absorbed_by_an_opaque_piece_percent": 41, "daylight_through_a_10_nm_film_percent": 21, "width_of_hyperbolic_range_eV": 0.0, "absorption_of_a_small_sphere_in_water_um2_per_um3": {"400 to 700 nm": 14, "700 to 1350 nm": 4.1}, "mean_interband_ε2_from_800_to_2500_nm": 40}, "ground_state": {"method": "r²SCAN", "program": "dft", "energy_above_hull_meV_per_atom": 17, "magnetic_order": "none"}, "notes_on_the_results": {"notes": ["The free electrons' plasma energy is 3.62 eV (4.1 across c and 2.4 along c). The plasmon is given for light polarised across c, where the crystal conducts best. That polarisation's ε₁ first rises through zero at 0.89 eV, but with an ε₂ of 35 that is too damped to count as a plasmon. The lowest zero that is sharp, or has little loss, is the plasmon at 17.45 eV.", "For light polarised across c, the ε₂ of the transitions between bands is already over 1 at 0.3 eV, the lowest energy that is looked at, so no onset is given. A clear window, in which it stays under 1 just above the plasmon, is looked for only where the plasmon lies under 5 eV.", "At 633 nm, by axis, ε is −3.2 + 23i across c and 1.1 + 25i along c.", "The absorption of a small sphere of it in water has no strong, clear peak between 0.5 and 5 eV, but rises to 49 μm² per μm³ by 5 eV. The sphere's plasmon needs ε₁ near −3.5 and a small ε₂.", "From 2.54 eV to 3.14 eV, ε₁ is negative for one polarisation and positive for another, and that is the widest of several such stretches. But to count as hyperbolic it has to be larger in size than ε₂ in both, and no such range is 0.05 eV wide. Within that stretch it comes nearest at 2.75 eV, where ε is 1.8 + 16i across c and −1.8 + 16i along c."]}, "run_times": {"this_property": ["r²SCAN single point with independent-particle optics (13 atoms, 288 k-points, 177 bands, k·p interpolation between the k-points): 2.2 min on 4 vCPUs (AMD EPYC)."]}}